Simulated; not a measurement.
{"formula": "Ta3SeBr4Cl3", "space_group": "P3m1", "property": "band gap", "method": {"name": "HSE06, without phonons or spin–orbit coupling, but for the values that name the coupling", "program": "dft", "known_error": "We have no test on such crystals, and in our tests on other compounds of early transition metals HSE06 was usually wider than the measured gap, mostly an edge of absorption, by 0.4 to 1.0 eV."}, "notes": ["The change that spin–orbit coupling makes to the gap is from HSE06 made self-consistent with it."], "structure": {"cell": {"a": 7.012, "c": 6.322}, "sites": [["Ta", "3d", 0.1346, 0.8654, 0], ["Se", "1a", 0, 0, 0.3021], ["Br", "1b", "1/3", "2/3", 0.7701], ["Br", "3d", 0.502, 0.498, 0.225], ["Cl", "3d", 0.8349, 0.1651, 0.754]], "relaxed_in": "r²SCAN+rVV10", "starting_structure": "a calculated one, made by putting other elements into a structure from the Materials Project or the Crystallography Open Database and relaxing it with the learned potential PET-OMat"}, "values": {"band_gap_eV": 1.64, "gap_type": "direct", "valence_top_at": "M", "conduction_bottom_at": "M", "least_direct_gap_eV": 1.64, "band_gap_with_spin_orbit_eV": 1.64, "least_direct_gap_with_spin_orbit_eV": 1.64}, "ground_state": {"method": "r²SCAN+rVV10", "program": "dft", "energy_above_hull_meV_per_atom": 0, "band_gap_eV": 1.03, "band_gap_with_spin_orbit_eV": 1.04, "magnetic_order": "none"}, "run_times": {"this_property": ["HSE06 single point with band energies, 2 runs (11 atoms): 8 s (18 k-points, bands at 1 k-point) and 68 s (80 k-points, bands at 4 k-points) on 16 vCPUs.", "HSE06+SOC single point with band energies (11 atoms, 18 k-points, bands at 1 k-point): 48 s on 16 vCPUs (AMD EPYC).", "Together these used 33 vCPU-minutes."]}}